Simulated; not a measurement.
{"formula": "Pb4O2(SO4)(OH)2", "space_group": "P-1", "property": "spin–orbit splittings at the band edges", "method": {"name": "r²SCAN with spin–orbit coupling", "program": "dft", "known_error": "In our tests on 11 semiconductors with no atom heavier than tellurium, r²SCAN's split-off energies were typically 5% under the measured ones (in Carrier and Wei, arXiv:cond-mat/0403409), while its gaps are usually too narrow, and its spin splittings have had only one test against measurement (Sakano et al., arXiv:1205.3005)."}, "notes": ["The bands, and so the gap, were made self-consistent with spin–orbit coupling, with no atom moved.", "The crystal has an inversion, which with time reversal keeps every level twofold, so no band's spins are split.", "Coordinates of k are in the reciprocal axes of the conventional cell.", "The remaining notes are on the crystal's structure and ground state.", "The gap in r²SCAN+rVV10 is typically 20 to 30% too narrow, by our tests."], "structure": {"cell": {"a": 6.315, "b": 7.399, "c": 10.263, "alpha": 74.94, "beta": 79.34, "gamma": 87.71}, "sites": [["Pb", "2i", 0.1775, 0.0034, 0.1804], ["Pb", "2i", 0.2305, 0.4896, 0.1768], ["Pb", "2i", 0.2297, 0.6136, 0.5327], ["Pb", "2i", 0.2476, 0.117, 0.5059], ["H", "2i", 0.1339, 0.7127, 0.8367], ["H", "2i", 0.4585, 0.8387, 0.788], ["S", "2i", 0.2956, 0.2329, 0.8258], ["O", "2i", 0.041, 0.7446, 0.7692], ["O", "2i", 0.113, 0.8986, 0.414], ["O", "2i", 0.125, 0.3051, 0.7414], ["O", "2i", 0.1399, 0.4171, 0.407], ["O", "2i", 0.2639, 0.3135, 0.9453], ["O", "2i", 0.2785, 0.0262, 0.8693], ["O", "2i", 0.3998, 0.2025, 0.2475], ["O", "2i", 0.4901, 0.7092, 0.2617]], "relaxed_in": "r²SCAN+rVV10", "starting_structure": "a calculated one from the Materials Project"}, "values": {"r²SCAN_gap_without_the_coupling_eV": 3.11, "r²SCAN_gap_with_the_coupling_eV": 3.01, "valence_top_at": "zone-boundary point k = (0, 0, 0.5)", "conduction_bottom_at": "zone-boundary point k = (0.5, 0, 0)", "valence_spin_splitting_meV": 0, "valence_spin_splitting_coefficient_α_eV_Å": 0, "conduction_spin_splitting_meV": 0, "conduction_spin_splitting_coefficient_α_eV_Å": 0}, "ground_state": {"method": "r²SCAN+rVV10", "program": "dft", "energy_above_hull_meV_per_atom": 0, "magnetic_order": "none"}, "notes_on_the_results": {"notes": ["Without the coupling, neither edge is a threefold level that lies clear of the other bands, so no split-off energy is given."]}, "run_times": {"this_property": ["r²SCAN single point, 2 runs (30 atoms): 13 s (24 k-points) and 23 s (96 k-points) on 16 vCPUs (AMD EPYC).", "r²SCAN single point with band energies, 2 runs (30 atoms, 24 k-points): 20 s (bands at 52 k-points) and 30 s (bands at 114 k-points) on 16 vCPUs (AMD EPYC).", "r²SCAN+SOC single point with band energies (30 atoms, 24 k-points, with a search for the band edges over many further k-points): 35 s on 16 vCPUs (AMD EPYC).", "Together these used 32 vCPU-minutes."]}}